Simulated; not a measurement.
{"formula": "KAgMnCl4", "space_group": "P2_1/m", "property": "relaxed structure and formation energy", "method": {"name": "r²SCAN+U+rVV10 (U = 1.7 eV on Mn)", "program": "dft", "known_error": "On oxides and halides with a U in our tests, it missed measured formation enthalpies by 0.03 eV per atom and volumes by 2% on average. Its competing phases and elements may have used any of our builds. Put on one zero, their energies agreed within 0.13 meV per atom in nine of ten, but about one magnetic run in fifty ended in another state."}, "notes": ["A learned potential took the relaxation's first steps, and DFT finished it. No distortion of lower symmetry was looked for, except any that an order of spins or orbitals brings, so the crystal may be unstable against one.", "The hull is built from a list of measured and predicted phases of these elements, in the same method. Most of those were relaxed by a learned potential and then loosely by DFT, which in a few left the potential's cell as it was.", "The energies of the metals with a U, and of O₂, F₂ and Cl₂, each have a shift that is fitted to measured formation enthalpies.", "A label such as Cl1 counts that element's sites, in the structure's order.", "The formation energy is relative to bcc K, fcc Ag, Mn's fitted energy and Cl₂'s fitted energy.", "Our list of phases has no other structure of this formula, so none was compared.", "In our tests on five chlorides and bromides, the gap in r²SCAN with a U was up to 1.5 eV too narrow.", "r²SCAN+U+rVV10 can choose the wrong magnetic order, or give one to a crystal that really has none."], "structure": {"cell": {"a": 6.368, "b": 6.907, "c": 8.39, "beta": 104.48}, "sites": [["K", "2e", 0.2274, 0.25, 0.0503], ["Ag", "2e", 0.1937, 0.25, 0.54], ["Mn", "2e", 0.7607, 0.25, 0.6669], ["Cl", "2e", 0.5145, 0.25, 0.4075], ["Cl", "2e", 0.6199, 0.25, 0.8984], ["Cl", "4f", 0.0287, -0.002, 0.7212]], "relaxed_in": "r²SCAN+U+rVV10 (U = 1.7 eV on Mn)", "before_relaxation": {"source": "a calculated one from the Alexandria database", "space_group": "P2_1/m", "cell": {"a": 6.479, "b": 7.372, "c": 8.547, "beta": 103.54}, "sites": [["K", "2e", 0.2368, 0.25, 0.0572], ["Ag", "2e", 0.1533, 0.25, 0.5203], ["Mn", "2e", 0.7591, 0.25, 0.6777], ["Cl", "2e", 0.5089, 0.25, 0.4325], ["Cl", "2e", 0.6393, 0.25, 0.9131], ["Cl", "4f", 0.0161, 0.0091, 0.7192]]}}, "values": {"formation_energy_eV_per_atom": -1.467, "energy_above_hull_meV_per_atom": 81, "band_gap_eV": 3.54, "gap_is_direct": true, "least_direct_gap_eV": 3.54, "density_g_per_cm3": 3.19, "volume_Å3_per_atom": 25.52, "magnetic_order": "antiferromagnetic", "kind_of_order_is_decided_in_this_method": true, "net_moment_μB_per_formula_unit": 0.0, "dimensions_of_bonding": 3, "is_polar": false, "nearest_neighbours_Å": {"Mn–Cl": 2.33, "Ag–Cl": 2.56, "K–Cl": 3.08}, "neighbours": {"K": "9 Cl at 3.08 to 3.76 Å", "Ag": "5 Cl (1 at 2.56, 2 at 2.69 and 2 at 2.86 Å)", "Mn": "4 Cl (1 at 2.33, 1 at 2.34 and 2 at 2.40 Å) [MnCl₄ tetrahedron, angles 93 to 118°]", "Cl1": "1 Mn at 2.34 Å, 1 Ag at 2.56 Å (Mn–Cl–Ag 91°) and 1 K at 3.10 Å", "Cl2": "1 Mn at 2.33 Å and 4 K (1 at 3.08, 2 at 3.58 and 1 at 3.76 Å)", "Cl3": "1 Mn at 2.40 Å, 2 Ag at 2.69 and 2.86 Å and 2 K at 3.24 and 3.29 Å"}, "shortest_distances_of_other_pairs_Å": {"Ag–Mn": 3.19, "K–Mn": 3.79}, "lowest_mixture_of_other_formulas": [{"formula": "KMnCl3", "space_group": "Pnma", "share_of_atoms": 0.714, "formation_energy_eV_per_atom": -1.919, "structure_is_from": "the Materials Project"}, {"formula": "AgCl", "space_group": "Fm-3m", "share_of_atoms": 0.286, "formation_energy_eV_per_atom": -0.617, "structure_is_from": "the Materials Project"}], "energy_above_that_mixture_meV_per_atom": 81}, "notes_on_the_results": {"notes": ["Through its 5 Cl, Ag shares edges with 2 Ag and 1 Mn, and corners with 3 Mn. Through its 4 Cl, Mn shares an edge with 1 Ag, and corners with 3 Ag. That count leaves out K.", "Occupations of the d shells' natural orbitals, out of 1 for each spin, with U = 1.7 eV on Mn: Mn, majority 1.00 × 2, 0.99 × 3 and minority 0.08 × 2, 0.07, 0.04 × 2.", "The band gap is direct, at Γ. The valence bands are as high at the zone-boundary point k = (0, 0, 0.5), to within 0.01 eV. Here k is in the reciprocal axes of the conventional cell."]}, "run_times": {"relaxation_and_ground_state": ["The learned potential PET-OMat, first guess at the structure, which DFT may not use (14 atoms): 7 s on 4 vCPUs (Intel Xeon).", "r²SCAN+U+rVV10 single point, 6 runs (14 atoms, spin-polarised): from 14 s (24 k-points) to 30 s (3×3×3 k-mesh, light settings) on 4 vCPUs, summing to 2.3 min.", "r²SCAN+U+rVV10 single point, 10 runs (spin-polarised): from 11 s to 24 s (both of those: 14 atoms, 120 k-points) on 16 vCPUs, summing to 2.8 min.", "r²SCAN+U+rVV10 relaxation (14 atoms, 24 k-points, spin-polarised, 7 steps): 16 s on 16 vCPUs (Intel Xeon).", "r²SCAN+U+rVV10 single point with band energies, 2 runs (14 atoms, 120 k-points, spin-polarised): 35 s (bands at 20 k-points) and 53 s (bands at 85 k-points) on 16 vCPUs (Intel Xeon).", "Together these used 82 vCPU-minutes."]}}